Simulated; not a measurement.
{"formula": "CaMg14TiO16", "space_group": "Pmmm", "property": "Bader charges", "method": {"name": "r²SCAN+U (U = 1.4 eV on Ti), with Bader's analysis of the density", "program": "our DFT code", "known_error": "In our tests on over 100 crystals, our DFT code's and VASP's mean charges of an element differed by 0.01 e in the median, and by about 0.3 e at most, in perchlorates, where our DFT code's match a calculation with all the electrons."}, "notes": ["Sites are numbered by element in the order of the structure's list, and are given only where an element's atoms differ by 0.05 e or more.", "A Bader charge is not an oxidation state: in a salt it's usually smaller, and in an alloy it also counts how the atoms share the space.", "Our own script averages the atoms' charges, and gives any maximum of the density on a bond between two like atoms of a non-metal or metalloid to those atoms.", "The remaining notes are on the crystal's structure and ground state.", "In our tests on oxides, the gap in r²SCAN with a U missed measured ones by 0.5 eV on average, and was about as often too wide as too narrow.", "r²SCAN+U can choose the wrong magnetic order, or give one to a crystal that really has none."], "caution": "The crystal's structure or ground state is in some doubt; see the notes after the results.", "structure": {"cell": {"a": 4.278, "b": 8.544, "c": 8.547}, "sites": [["Ca", "1a", 0, 0, 0], ["Mg", "1e", 0, 0.5, 0], ["Mg", "1g", 0, 0.5, 0.5], ["Mg", "2o", 0.5, 0.2568, 0], ["Mg", "2p", 0.5, 0.253, 0.5], ["Mg", "2s", 0.5, 0, 0.2515], ["Mg", "2t", 0.5, 0.5, 0.2508], ["Mg", "4u", 0, 0.255, 0.2532], ["Ti", "1c", 0, 0, 0.5], ["O", "1b", 0.5, 0, 0], ["O", "1d", 0.5, 0, 0.5], ["O", "1f", 0.5, 0.5, 0], ["O", "1h", 0.5, 0.5, 0.5], ["O", "2m", 0, 0.2642, 0], ["O", "2n", 0, 0.2622, 0.5], ["O", "2q", 0, 0, 0.2573], ["O", "2r", 0, 0.5, 0.2508], ["O", "4v", 0.5, 0.2494, 0.2501]], "relaxed_in": "r²SCAN+U (U = 1.4 eV on Ti)", "starting_structure": "a calculated one from the Alexandria database"}, "values": {"mean_charges_e": {"Ca": 1.47, "Mg": 1.74, "Ti": 1.52, "O": -1.71}, "charges_of_unlike_sites_e": {"O1": -1.64, "O2": -1.67, "O3": -1.74, "O4": -1.74, "O5": -1.7, "O6": -1.72, "O7": -1.65, "O8": -1.74, "O9": -1.75}, "mean_basin_volumes_Å3": {"Ca": 9.6, "Mg": 4.6, "Ti": 9.5, "O": 14.3}}, "ground_state": {"method": "r²SCAN+U", "program": "our DFT code", "energy_above_hull_meV_per_atom": 70, "magnetic_order": "antiferromagnetic"}, "notes_on_the_results": {"notes": ["The remaining notes are on the crystal's structure and ground state.", "The lowest calculated mixture of competing phases rests on the fitted energy of Ti, with which that metal's compounds are usually off by 0.1 eV for each of its atoms, and seldom by over 0.3. Alloys and other metal-rich compounds of Ti are left out in r²SCAN+U, and one of them might lower the mixture."]}, "run_times": {"this_property": ["Our DFT code, r²SCAN+U single point with Bader charges (64 atoms, 72 k-points, spin-polarised): 78 s on 16 vCPUs (AMD EPYC)."]}}